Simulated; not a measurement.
{"material": "AlN with Ga on 8.33% of the cation sites and Gd on 8.33% of the cation sites, stress-free", "series": ["AlN with 4 X on cation sites and 4 Gd on cation sites, in a cell of 48 formula units, stress-free: the element X changes", "AlN with 4 Ga on cation sites and 4 X on cation sites, in a cell of 48 formula units, stress-free: the element X changes", "AlN with n Ga on cation sites and n Gd on cation sites, in a cell of 48 formula units, stress-free: the number n changes"], "method": "Plane-wave PAW DFT in our DFT code, with static nuclei, in a neutral periodic cell of 48 formula units, Al40Ga4Gd4N48. Structures were searched with the learned potential PET-MAD, which also proposed the steps, and relaxed on r²SCAN+rVV10's forces at the k-point (¼, ¼, ¼). Values in r²SCAN, PBEsol and LDA are each relaxed again in that functional, on its own lattice, and HSE06's are single points on the r²SCAN+rVV10 structures. Energies, gaps and charges are taken on four k-points that include Γ, after a search for lower electronic states, which also tries spin in the main method, and in the others if the gap is narrow. A gap is between the last filled and the first empty level there, a defect's included. The smooth cutoff is centred at 570 eV, or 510 eV in HSE06. The cell's size and c/a are free, and it keeps its hexagonal shape. The cations are in one fixed quasi-random arrangement. The 4f shell of Gd is held in the core. Coordinations are Hoppe's effective ones, with their weighted bond lengths. The dopants' and vacancies' sites aren't searched again in the reversed state, so it can differ in energy. Uniform reversal is a climbing elastic band on which the columns of atoms along c are held in step. The atoms are otherwise free. A barrier is its top over the starting state. That top wasn't tested for a second unstable direction, so a lower way may lie beside it. The polarisation is half the charge that a reversal moves along c, by Berry phases. Those phases, and the images' and the reversed state's energies, are at (¼, ¼, ¼). The steepest slope is the field along c at which the band's own path would run downhill throughout. Nothing is relaxed in a field, so it only estimates the intrinsic coercive field. Real films switch by nuclei and moving walls, at lower fields. The free path holds no atoms, and its barrier depends on the cell's size. It was searched with PET-MAD, on which its way between the saddles rests. The other methods have only the saddle that is highest in the main one.", "known_errors": ["The checks against measurements give mean differences, for r²SCAN+rVV10 unless another method is named. Our marks were set beforehand. A value's is in brackets, and changes between compositions or stresses have to be within 50% of their size, with 80% going the right way.", "The polarisation, against the remanent one of AlScN, AlBN, AlYN, AlGdN, GaScN and ZnMgO films: 7% off on 15 values (mark 10%); the changes are 37% off; 6 of 6 go the right way. This met our marks.", "The steepest slope of a uniform reversal's energy against its polarisation, in stress-free cells, against alloy films' coercive fields: 4.0 times as large on 9 values (mark 50%). This missed our marks. In clamped AlScN it's 6 times. Films switch by nuclei and moving walls.", "That slope's relative changes, against those of coercive fields: the changes are 39% off; 12 of 14 go the right way. This met our marks.", "Barriers have no measured values. Other dopants weren't checked, nor the effects of vacancies.", "VASP's r²SCAN+rVV10 differs by 1% on 6 barriers (of 228 meV per formula unit on average).", "In undoped crystals, on 24 barriers (of 409 meV per formula unit on average), the differences from the RPA are 3% for r²SCAN+rVV10, 4% for r²SCAN, 8% for PBEsol, 4% for LDA and 2% for HSE06.", "The free path is searched twice, the second time harder, and the lower sound one is kept. ", "Our DFT code warns that the Berry phases' mesh is coarse, but 2×2×4 k-points changed 7 polarisations by 0.2% at most.", "Another quasi-random arrangement of the dopants changed 12 uniform barriers by 4% on average, and 19 meV per formula unit at most."], "starting_state": {"r²SCAN+rVV10": {"a_A": 3.17, "c_A": 5.066, "c_over_a": 1.598, "mean_u": 0.3823, "least_and_most_buckling_of_a_column_A": [0.4, 0.67], "volume_per_cation_site_A3": 22.04, "by_element": {"Al": {"coordination": 4.0, "bond_A": 1.9, "bader_charge_e": 2.5}, "Ga": {"coordination": 4.0, "bond_A": 1.963, "bader_charge_e": 1.64}, "Gd": {"coordination": 4.0, "bond_A": 2.207, "bader_charge_e": 1.84}, "N": {"coordination": 3.8, "bond_A": 1.911, "bader_charge_e": -2.37}}}, "gap_eV": {"r²SCAN+rVV10": 3.76, "HSE06": 4.53}}, "uniform_reversal": {"by the layered hexagonal structure": {"motion": "Each buckled layer flattens, and buckles the other way.", "barrier_meV_per_formula_unit": {"r²SCAN+rVV10": 264.4, "r²SCAN": 273.7, "PBEsol": 223.7, "LDA": 225.2, "HSE06": 261.2}, "polarisation_uC_per_cm2": {"r²SCAN+rVV10": 128.4, "r²SCAN": 128.1, "PBEsol": 127.4, "LDA": 129.5}, "steepest_slope_as_a_field_there_and_back_MV_per_cm": {"r²SCAN+rVV10": [32.2, 32.1], "r²SCAN": [33.4, 32.7], "PBEsol": [27.7, 27.5], "LDA": [28.3, 28.5]}, "reversed_state's_energy_meV_per_formula_unit": {"r²SCAN+rVV10": 3.2, "r²SCAN": 3.2, "PBEsol": 3.2, "LDA": 3.4}, "r²SCAN+rVV10": {"anions'_mean_travel_against_the_cations_A": 1.191, "effective_charge_of_an_anion_over_that_travel_e": -2.97, "images": {"charge_switched_uC_per_cm2": [0.0, 7.4, 18.1, 33.8, 56.6, 88.4, 130.3, 169.8, 200.9, 223.0, 238.5, 249.3, 256.8], "energy_meV_per_formula_unit": [0.0, 16.8, 62.6, 129.3, 201.3, 251.9, 264.4, 251.8, 201.5, 131.5, 66.2, 20.2, 3.2], "largest_force_left_eV_per_A": 0.03}}, "top": {"r²SCAN+rVV10": {"a_A": 3.358, "c_A": 4.295, "c_over_a": 1.279, "mean_u": 0.5016, "least_and_most_buckling_of_a_column_A": [-0.01, 0.0], "volume_per_cation_site_A3": 20.97, "by_element": {"Al": {"coordination": 4.4, "bond_A": 1.951, "bader_charge_e": 2.52}, "Ga": {"coordination": 4.6, "bond_A": 2.014, "bader_charge_e": 1.7}, "Gd": {"coordination": 4.8, "bond_A": 2.225, "bader_charge_e": 1.85}, "N": {"coordination": 4.3, "bond_A": 1.965, "bader_charge_e": -2.39}}}, "gap_eV": {"r²SCAN+rVV10": 3.08, "HSE06": 3.81}}}}, "lowest_free_path_found": {"search": "PET-MAD relaxed 10 paths, towards 1 reversed state. The one that was kept, by its r²SCAN+rVV10 top, began as the route by the layered hexagonal structure, taken by single columns. It has 20 high summits in PET-MAD, of which r²SCAN+rVV10 refined 3.", "barrier_meV_per_formula_unit": {"r²SCAN+rVV10": 78.1, "r²SCAN": 74.1, "PBEsol": 76.7, "LDA": 80.2, "HSE06": 73.6}, "r²SCAN+rVV10": {"barrier_eV_per_cell": 3.75, "barrier_over_the_lowest_uniform_one": 0.3, "columns_at_the_top": {"under a fifth of the way": 7, "on their way": 1, "over four fifths of the way": 16}}, "top": {"r²SCAN+rVV10": {"a_A": 3.178, "c_A": 5.144, "c_over_a": 1.619, "mean_u": 0.5428, "least_and_most_buckling_of_a_column_A": [-0.71, 0.7], "volume_per_cation_site_A3": 22.5, "by_element": {"Al": {"coordination": 3.9, "bond_A": 1.894, "bader_charge_e": 2.5}, "Ga": {"coordination": 4.0, "bond_A": 1.959, "bader_charge_e": 1.65}, "Gd": {"coordination": 4.1, "bond_A": 2.226, "bader_charge_e": 1.87}, "N": {"coordination": 3.7, "bond_A": 1.905, "bader_charge_e": -2.37}}}, "gap_eV": {"r²SCAN+rVV10": 3.52, "HSE06": 4.29}}}, "changes": {"from": "AlN, stress-free", "the barrier to uniform reversal by the layered hexagonal structure, in meV per formula unit": {"r²SCAN+rVV10": 38.2, "r²SCAN": 38.9, "PBEsol": 29.2, "LDA": 31.1, "HSE06": 37.6, "methods_agree_on_the_sign": "yes"}, "the barrier on the lowest free path found, in meV per formula unit": {"r²SCAN+rVV10": -16.9, "r²SCAN": -17.3, "PBEsol": -15.8, "LDA": -15.8, "HSE06": -18.4, "methods_agree_on_the_sign": "yes"}, "the polarisation that reverses by the layered hexagonal structure, in μC/cm²": {"r²SCAN+rVV10": -6.6, "r²SCAN": -6.6, "PBEsol": -6.4, "LDA": -6.5, "methods_agree_on_the_sign": "yes"}}, "r²SCAN+rVV10_structure_at_the_top_by_the_layered_hexagonal_structure": {"cell_A": [[10.073, 0.0, 0.0], [0.0, 11.631, 0.0], [0.0, 0.0, 8.591]], "fractional_positions": {"Al": "0.9984 0.0013 0.9675; 0.1622 0.2452 0.9676; 0.9986 0.1613 0.2190; 0.1650 0.4083 0.2103; 0.9976 0.0016 0.4730; 0.1592 0.2446 0.4722; 0.9992 0.1639 0.7210; 0.1602 0.4087 0.7297; 0.0054 0.5058 0.9577; 0.1603 0.7595 0.9588; 0.0063 0.6765 0.2200; 0.1636 0.9266 0.2171; 0.0031 0.5039 0.4840; 0.1611 0.7626 0.4815; 0.0005 0.6706 0.7210; 0.1647 0.9249 0.7234; 0.3305 0.0043 0.9688; 0.5015 0.2404 0.9675; 0.3293 0.1687 0.2169; 0.5012 0.3963 0.2114; 0.5054 0.2386 0.4712; 0.3301 0.1669 0.7223; 0.3344 0.4851 0.9662; 0.4992 0.7592 0.9542; 0.4972 0.9312 0.2194; 0.4983 0.7636 0.4866; 0.4995 0.9265 0.7216; 0.8338 0.2448 0.9591; 0.6687 0.1589 0.2210; 0.6701 0.9991 0.4722; 0.8336 0.2445 0.4813; 0.6684 0.1618 0.7187; 0.8370 0.4156 0.7214; 0.6650 0.4968 0.9548; 0.8377 0.7531 0.9597; 0.8386 0.9203 0.2222; 0.6692 0.4949 0.4858; 0.8389 0.7534 0.4814; 0.6675 0.6700 0.7205; 0.8344 0.9187 0.7187", "Ga": "0.3306 0.0046 0.4710; 0.5050 0.4042 0.7263; 0.3302 0.6724 0.7235; 0.6695 0.9986 0.9690", "Gd": "0.3246 0.6648 0.2153; 0.3367 0.4925 0.4759; 0.8433 0.4140 0.2202; 0.6659 0.6716 0.2212", "N": "0.9999 0.0027 0.2199; 0.1592 0.2453 0.2178; 0.9976 0.1633 0.4759; 0.1455 0.4030 0.4754; 0.9975 0.0011 0.7223; 0.1639 0.2448 0.7236; 0.9977 0.1647 0.9659; 0.1596 0.4099 0.9649; 0.0304 0.5186 0.2197; 0.1502 0.7705 0.2195; 0.0030 0.6693 0.4804; 0.1619 0.9243 0.4750; 0.0038 0.5040 0.7236; 0.1584 0.7610 0.7240; 0.0004 0.6702 0.9624; 0.1648 0.9235 0.9672; 0.3293 0.0064 0.2140; 0.5020 0.2350 0.2182; 0.3303 0.1729 0.4701; 0.5240 0.3968 0.4716; 0.3309 0.0040 0.7274; 0.5005 0.2360 0.7223; 0.3304 0.1693 0.9709; 0.5060 0.4053 0.9663; 0.3357 0.4668 0.2008; 0.4927 0.7770 0.2206; 0.3304 0.6893 0.4885; 0.5011 0.9259 0.4768; 0.3301 0.4900 0.7412; 0.5047 0.7611 0.7226; 0.3311 0.6692 0.9536; 0.4966 0.9235 0.9656; 0.6691 0.9975 0.2271; 0.8333 0.2279 0.2217; 0.6704 0.1619 0.4745; 0.8378 0.4170 0.4909; 0.6700 0.9989 0.7156; 0.8332 0.2468 0.7200; 0.6693 0.1657 0.9672; 0.8375 0.4156 0.9515; 0.6469 0.4862 0.2189; 0.8542 0.7618 0.2233; 0.6653 0.6676 0.4917; 0.8355 0.9175 0.4737; 0.6685 0.5001 0.7235; 0.8357 0.7536 0.7193; 0.6672 0.6689 0.9511; 0.8371 0.9160 0.9690"}}, "run_times": ["one route's r²SCAN+rVV10 relaxations and elastic bands in our DFT code, with starts and steps from PET-MAD (96 atoms): 862 s on 8 vCPUs (AMD EPYC 9755).", "a search for paths with PET-MAD, and its r²SCAN+rVV10 saddles in our DFT code, 2 runs (96 atoms): 2,695 to 6,920 s each on 16 vCPUs (AMD EPYC 9755).", "r²SCAN+rVV10 single points in our DFT code, with a search for lower electronic states and Bader charges (96 atoms): 659 s on 8 vCPUs (AMD EPYC 9755).", "the phases, bands and saddle relaxed again in r²SCAN, in our DFT code, with steps from PET-MAD (96 atoms): 427 s on 8 vCPUs (AMD EPYC 9755).", "r²SCAN single points in our DFT code, with a search for lower electronic states (96 atoms): 282 s on 8 vCPUs (AMD EPYC 9755).", "the phases, bands and saddle relaxed again in PBEsol, in our DFT code, with steps from PET-MAD (96 atoms): 301 s on 8 vCPUs (AMD EPYC 9755).", "PBEsol single points in our DFT code, with a search for lower electronic states (96 atoms): 183 s on 8 vCPUs (AMD EPYC 9755).", "the phases, bands and saddle relaxed again in LDA, in our DFT code, with steps from PET-MAD (96 atoms): 316 s on 8 vCPUs (AMD EPYC 9755).", "LDA single points in our DFT code, with a search for lower electronic states (96 atoms): 162 s on 8 vCPUs (AMD EPYC 9755).", "HSE06 single points in our DFT code, with a search for lower electronic states (96 atoms): 34 s on one H100.", "r²SCAN+rVV10 single points in our DFT code, with a search for lower electronic states and Berry phases (96 atoms): 394 s on 8 vCPUs (AMD EPYC 9755).", "r²SCAN single points in our DFT code, with a search for lower electronic states and Berry phases (96 atoms): 458 s on 8 vCPUs (AMD EPYC 9755).", "PBEsol single points in our DFT code, with a search for lower electronic states and Berry phases (96 atoms): 382 s on 8 vCPUs (AMD EPYC 9755).", "LDA single points in our DFT code, with a search for lower electronic states and Berry phases (96 atoms): 264 s on 8 vCPUs (AMD EPYC 9755)."]}